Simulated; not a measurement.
{"formula": "CaMo2O4", "space_group": "Pmmn", "property": "band gap and magnetic moments under pressure", "method": {"name": "r²SCAN+U (U = 2.7 eV on Mo), from cells of slightly less and more volume with the shape and atoms relaxed, at 0 K", "program": "dft", "known_error": "In our tests of r²SCAN on nine mostly stiff crystals without moments, the gap's dE/d ln V was on average 1.0 eV from the measured one and its dE/dP 7 meV per GPa, though a soft crystal's error per GPa can be many times that, and those tests say nothing of a magnet's slopes."}, "notes": ["The remaining notes are on the crystal's structure and ground state.", "The gap in r²SCAN+U may be too narrow, but a U on Mo or W can also open a gap in a crystal that is really a metal.", "r²SCAN+U can choose the wrong magnetic order, or give one to a crystal that really has none."], "caution": "Some of these results are doubtful; see the notes after them.", "structure": {"origin_choice": 2, "cell": {"a": 6.117, "b": 11.341, "c": 5.422}, "sites": [["Ca", "2a", 0.25, 0.25, 0.1504], ["Ca", "2b", 0.25, 0.75, 0.4701], ["Mo", "4c", 0, 0, 0], ["Mo", "4e", 0.25, 0.0117, 0.5161], ["O", "4e", 0.25, 0.1083, 0.8502], ["O", "4e", 0.25, 0.593, 0.1949], ["O", "8g", 0.0035, 0.6078, 0.6686]], "relaxed_in": "r²SCAN+U (U = 2.7 eV on Mo)", "starting_structure": "a calculated one from the Materials Project"}, "values": {"gap_slope_with_pressure_meV_per_GPa": null, "gap_slope_with_log_volume_eV": null, "least_direct_gap_slope_with_log_volume_eV": 1.09, "log_moment_slope_with_log_volume": 0.54, "hydrostatic_bulk_modulus_GPa": 109}, "ground_state": {"method": "r²SCAN+U", "program": "dft", "energy_above_hull_meV_per_atom": 60, "band_gap_eV": 3.17, "magnetic_order": "antiferromagnetic"}, "notes_on_the_results": {"notes": ["With 2% less and more volume (steps of 0.02 in ln V), and the shape and atoms relaxed, in the same magnetic order, the pressure changes by +2.25 and −2.09 GPa, which is a bulk modulus of 109 GPa. Each 1% of volume changes a by 0.44%, b by 0.25% and c by 0.31%.", "The r²SCAN+U gap changes by +41 meV when squeezed and by −59 meV when stretched. Those make no single slope. The squeezed side alone gives a dE/d ln V of −2.05 eV and the stretched side −2.95, and neither counts as a result.", "The least direct gap changes by −23 meV when squeezed and by +21 meV when stretched, so its dE/d ln V is 1.09 eV and its dE/dP is −10.0 meV per GPa.", "The integral of the spin density's size, which is 0.78 μB per atom, changes by −1.12% when squeezed and by +1.04% when stretched, so d ln m/d ln V is 0.54.", "The remaining notes are on the crystal's structure and ground state.", "The crystal lies 60 meV per atom above another structure of this formula, one from the Materials Project in space group Pnma.", "In its magnetic order, a distortion shifts atoms by up to 0.09 Å, which is averaged out in the structure that is given.", "A U works against bonds between atoms of Mo or W, and favours moments in their place. In this crystal, atoms of Mo or W have moments, and their polyhedra share edges or faces. Not all such neighbours really bond. But if these do, their moments, their couplings and the gap may be false, and a form with shorter bonds may be more stable. An oxide may also seem much more stable than it is: of 36 with such moments, the U lowered the energy above the hull in 28, and by over 100 meV per atom in 11."]}, "run_times": {"this_property": ["r²SCAN+U relaxation in a fixed cell, 7 runs (28 atoms, 96 k-points, spin-polarised): from 85 s (3 steps) to 2.9 min (7 steps) on 16 vCPUs (AMD EPYC), summing to 16 min.", "r²SCAN+U single point with band energies, 3 runs (28 atoms, 96 k-points, bands at 35 k-points, spin-polarised): 63 to 67 s each on 16 vCPUs (AMD EPYC), summing to 3.2 min.", "Together these used 5.0 vCPU-hours."]}}